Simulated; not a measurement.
{"material": "amorphous SiO₂/largely crystalline HfO₂ with an oxide layer of 75% Ca and 25% Na", "family": "dipole layers between amorphous silica and largely crystalline hafnia", "design": {"dopant": "Ca", "codopant": "Na", "share": 25}, "added_cations_1e14_per_cm2": {"Ca": 5.44, "Na": 1.81}, "method": "Learned potentials made this structure. NEP89 quenched the two films, and PET-MAD relaxed them, and then, with every mass set to 25 u, melted the middle of the stack at 5000 K, held it at 3200 K for 4.5 ps, cooled it to 1400 K in 9 ps and then to 100 K, and relaxed it. r²SCAN at 500 eV (PAW, Γ point, dipole correction) then relaxed it for up to 12 steps, towards 0.12 eV/Å. Atoms tagged 0 stayed where the potentials put them, and those tagged 2 moved as one body. The undoped stacks' and crystalline oxides' values were calculated beforehand in the DFT code, with the same PAW files. A threshold shift is the vacuum step of a blank, which is the same stack with a layer of HfO₂, less this stack's.", "check_against_measurements": "This method missed its check: for six elements, differences between mean shifts were 0.32 V off, where 0.25 was allowed and predicting no change gives 0.44. That supports a large change's direction, and not its size. The other quantities are unchecked. No measured shift was compared for Ca. No measured shift was compared for Na.", "limits": "There is no silicon channel, gate metal or fixed charge, and the layer was put at the interface by hand. The potentials have no explicit long-range electrostatics. PET-MAD's energies favour large dipoles more than r²SCAN's do, so it probably exaggerates differences between layers. The slab's free faces can set its gap. The melt's height is fixed by an assumed volume for each oxide, which the added thickness mostly repeats.", "note": "This is one small glass. Its step scatters from glass to glass by 0.6 to 1.2 V, depending on the layer, so only the mean of many is a prediction. A state's shares are as the DFT code divides it among the atoms, and another division would give other shares.", "zero_of_the_shifts": "The blank only adds HfO₂ to HfO₂, which should shift nothing, yet its vacuum step lies 0.26 ± 0.05 V from that of the stack with no layer, for an unknown cause. So the zero of these shifts is unsure by about that much, and those from the blank were mostly more negative than the measured ones.", "threshold_shift_of_all_cells_V": {"mean": -1.138, "standard_error": 0.086, "cells": 128, "mean_from_the_stack_with_no_layer": -0.874}, "r2SCAN": {"vacuum_step_hafnia_less_silica_eV": -0.906, "slab_gap_eV": 3.609, "highest_filled_state_shares": {"O": 0.95, "Si": 0.02, "Hf": 0.02, "Ca": 0.0, "Na": 0.0}, "lowest_empty_state_shares": {"O": 0.41, "Si": 0.0, "Hf": 0.58, "Ca": 0.0, "Na": 0.0}, "threshold_shift_V": -0.948, "largest_force_left_eV_per_angstrom": 0.096, "dopants": {"Ca": {"effective_coordination_number": 4.92, "oxygen_bond_angstrom": 2.35, "share_of_its_oxygens_on_Si": 0.78, "share_of_its_oxygens_on_Hf": 0.52}, "Na": {"effective_coordination_number": 4.51, "oxygen_bond_angstrom": 2.378, "share_of_its_oxygens_on_Si": 0.7, "share_of_its_oxygens_on_Hf": 0.7}}, "Si_O_Si_bridges": 39, "oxygens_on_one_Si": 18, "O_O_bonds": 0}, "structure_from_the_learned_potentials": {"cell_angstrom": [10.5, 10.5, 28.0], "elements": "O O O O O O O O O O Si O O Si O Si O Si Si Si O O Si O Si Si O O O O O O O O O Si Si Si Si O O O O Si Si Si Si O O O O O O Si O Si Si Si O Si Si O O O Si O O O O O O O Hf O O Hf O O O Hf Hf O Hf O Hf Hf Hf Hf O Hf O O Hf O O O Hf Hf Hf O O O O O O O O O O O O Hf Hf O Hf Hf O O O Hf O O Hf O O O O O Hf O O O O O O Hf O O Hf O O O O Hf Ca O O Ca Ca O Na O Ca Na O O Ca Ca O", "tags": "000000101001100110010111001110000001011111110011010100101011101010111111111211222211112211212122112222211112221211221211111121212122122122112222111111111111111", "positions_angstrom": [[5.554, 1.892, 6.14], [6.562, 4.452, 5.632], [10.26, 9.547, 7.578], [0.335, 1.472, 8.696], [4.855, 10.169, 7.505], [3.696, 0.195, 5.164], [9.3, 4.659, 11.772], [0.95, 10.071, 5.251], [8.51, 7.286, 11.872], [6.982, 8.707, 7.606], [5.445, 3.518, 6.435], [5.204, 7.988, 14.655], [4.591, 0.583, 11.234], [2.313, 3.588, 6.068], [0.058, 5.784, 7.843], [3.596, 7.028, 9.516], [3.121, 8.957, 13.584], [0.138, 5.9, 6.229], [1.889, 1.726, 8.3], [1.645, 5.69, 13.365], [4.656, 7.613, 8.41], [2.101, 6.963, 8.867], [4.169, 9.247, 14.872], [7.836, 3.635, 9.666], [2.177, 0.62, 5.624], [10.296, 10.442, 8.906], [6.924, 3.656, 12.322], [2.269, 1.175, 12.248], [8.916, 2.133, 11.477], [8.821, 9.131, 5.547], [3.919, 3.954, 5.977], [5.776, 3.847, 8.024], [0.394, 7.495, 5.879], [2.238, 0.575, 7.233], [6.264, 9.827, 5.364], [5.759, 9.991, 11.332], [7.304, 8.705, 5.992], [3.294, 1.57, 11.102], [0.887, 5.949, 9.208], [6.336, 1.966, 16.952], [8.834, 0.038, 9.762], [6.639, 5.865, 9.913], [3.497, 7.833, 10.914], [2.965, 4.565, 10.75], [7.601, 5.665, 6.075], [6.919, 4.729, 8.828], [8.638, 0.542, 11.329], [5.665, 8.675, 12.247], [7.612, 5.646, 7.697], [3.958, 5.473, 9.865], [9.173, 5.46, 5.628], [9.507, 10.223, 12.466], [2.057, 3.175, 7.616], [10.387, 9.056, 6.035], [0.729, 9.703, 9.965], [5.102, 0.3, 6.021], [6.46, 4.583, 13.633], [5.566, 8.991, 8.37], [1.506, 4.629, 9.977], [9.566, 10.456, 14.189], [8.171, 3.564, 11.259], [7.103, 7.134, 5.538], [2.722, 5.387, 12.153], [1.957, 2.213, 5.202], [9.692, 6.248, 11.704], [1.336, 4.87, 5.718], [6.068, 9.375, 9.832], [7.798, 5.296, 14.196], [3.637, 3.18, 11.174], [10.208, 6.55, 10.162], [2.838, 1.47, 9.552], [7.096, 0.287, 11.752], [3.186, 1.287, 18.611], [10.038, 1.101, 17.481], [0.911, 4.543, 14.201], [1.425, 7.373, 21.304], [2.909, 6.3, 17.175], [5.332, 4.864, 17.784], [8.424, 6.008, 22.779], [10.175, 4.708, 22.408], [4.927, 2.124, 21.306], [4.927, 6.005, 22.776], [4.684, 3.117, 16.651], [2.629, 6.554, 14.296], [3.432, 8.564, 18.267], [4.146, 7.36, 12.786], [6.673, 9.957, 22.406], [6.678, 4.712, 22.406], [3.241, 4.105, 15.596], [6.614, 0.954, 18.59], [6.673, 8.485, 21.014], [1.992, 10.013, 18.54], [1.424, 2.123, 21.308], [0.059, 3.44, 16.424], [1.424, 8.813, 22.829], [8.423, 0.755, 22.783], [1.483, 4.861, 16.276], [0.087, 10.427, 18.825], [10.173, 9.959, 22.406], [3.176, 3.234, 21.022], [10.175, 3.235, 21.02], [8.422, 8.814, 22.826], [4.928, 3.565, 22.833], [1.219, 1.94, 19.216], [0.113, 6.419, 16.561], [4.7, 7.123, 19.13], [8.441, 7.224, 19.144], [4.921, 0.755, 22.778], [10.175, 8.484, 21.016], [3.175, 8.486, 21.016], [4.639, 0.237, 14.68], [8.424, 7.373, 21.301], [3.348, 5.341, 18.804], [8.732, 4.725, 18.374], [4.924, 7.373, 21.302], [3.176, 4.708, 22.408], [1.622, 7.307, 19.218], [1.426, 6.004, 22.777], [8.719, 9.167, 14.966], [7.056, 5.797, 18.519], [4.986, 2.035, 19.262], [7.148, 6.913, 16.854], [10.066, 3.016, 18.293], [3.415, 8.846, 16.286], [8.426, 3.566, 22.833], [8.353, 2.008, 19.201], [10.172, 5.956, 20.821], [1.028, 4.738, 18.469], [8.425, 2.122, 21.308], [10.125, 8.68, 17.884], [1.424, 3.562, 22.836], [3.167, 0.707, 20.822], [8.864, 1.357, 14.46], [3.175, 5.958, 20.822], [10.17, 0.706, 20.823], [10.368, 6.472, 18.539], [4.924, 8.813, 22.829], [6.672, 0.707, 20.822], [8.392, 8.492, 16.905], [3.414, 1.51, 16.678], [1.422, 0.754, 22.78], [6.676, 5.957, 20.819], [6.678, 3.235, 21.019], [3.173, 9.96, 22.407], [9.332, 3.564, 14.504], [0.645, 10.262, 14.445], [7.437, 9.826, 17.815], [1.326, 9.599, 12.048], [2.494, 1.208, 14.563], [4.617, 10.107, 18.566], [1.272, 8.253, 15.511], [3.264, 3.47, 18.213], [4.649, 6.055, 15.704], [6.61, 1.271, 14.757], [5.769, 3.707, 14.821], [0.46, 6.607, 12.676], [7.321, 7.552, 13.714], [7.958, 7.576, 9.683], [5.434, 5.816, 13.214]]}, "structure_after_r2SCAN": {"cell_angstrom": [10.5, 10.5, 28.0], "elements": "O O O O O O O O O O Si O O Si O Si O Si Si Si O O Si O Si Si O O O O O O O O O Si Si Si Si O O O O Si Si Si Si O O O O O O Si O Si Si Si O Si Si O O O Si O O O O O O O Hf O O Hf O O O Hf Hf O Hf O Hf Hf Hf Hf O Hf O O Hf O O O Hf Hf Hf O O O O O O O O O O O O Hf Hf O Hf Hf O O O Hf O O Hf O O O O O Hf O O O O O O Hf O O Hf O O O O Hf Ca O O Ca Ca O Na O Ca Na O O Ca Ca O", "tags": "000000101001100110010111001110000001011111110011010100101011101010111111111211222211112211212122112222211112221211221211111121212122122122112222111111111111111", "positions_angstrom": [[5.554, 1.892, 6.14], [6.562, 4.452, 5.632], [10.26, 9.547, 7.578], [0.335, 1.472, 8.696], [4.855, 10.169, 7.505], [3.696, 0.195, 5.164], [9.387, 4.703, 11.719], [0.95, 10.071, 5.251], [8.56, 7.342, 11.843], [6.982, 8.707, 7.606], [5.445, 3.518, 6.435], [5.229, 8.182, 14.594], [4.578, 0.622, 11.212], [2.313, 3.588, 6.068], [0.058, 5.784, 7.843], [3.592, 7.036, 9.491], [3.166, 9.087, 13.446], [0.138, 5.9, 6.229], [1.889, 1.726, 8.3], [1.738, 5.76, 13.325], [4.656, 7.613, 8.41], [2.102, 6.987, 8.837], [4.191, 9.444, 14.721], [7.883, 3.658, 9.629], [2.177, 0.62, 5.624], [10.296, 10.442, 8.906], [7.019, 3.76, 12.287], [2.228, 1.241, 12.183], [8.984, 2.182, 11.414], [8.821, 9.131, 5.547], [3.919, 3.954, 5.977], [5.776, 3.847, 8.024], [0.394, 7.495, 5.879], [2.238, 0.575, 7.233], [6.264, 9.827, 5.364], [5.777, 10.07, 11.295], [7.304, 8.705, 5.992], [3.293, 1.61, 11.072], [0.895, 5.974, 9.197], [6.403, 2.043, 16.693], [8.83, 0.057, 9.735], [6.639, 5.86, 9.918], [3.53, 7.866, 10.869], [2.987, 4.599, 10.723], [7.601, 5.665, 6.075], [6.919, 4.729, 8.828], [8.642, 0.607, 11.282], [5.729, 8.75, 12.198], [7.612, 5.646, 7.697], [3.964, 5.48, 9.8], [9.173, 5.46, 5.628], [9.466, 10.275, 12.435], [2.057, 3.175, 7.616], [10.387, 9.056, 6.035], [0.733, 9.708, 9.959], [5.102, 0.3, 6.021], [6.617, 4.758, 13.561], [5.566, 8.991, 8.37], [1.514, 4.664, 9.98], [9.572, 10.598, 14.134], [8.252, 3.618, 11.214], [7.103, 7.134, 5.538], [2.807, 5.452, 12.111], [1.957, 2.213, 5.202], [9.74, 6.301, 11.689], [1.336, 4.87, 5.718], [6.082, 9.426, 9.808], [7.965, 5.477, 14.081], [3.649, 3.212, 11.151], [10.234, 6.605, 10.143], [2.864, 1.489, 9.524], [7.084, 0.43, 11.691], [3.206, 1.529, 18.39], [10.029, 1.285, 17.392], [1.082, 4.565, 14.147], [1.473, 7.681, 21.083], [3.06, 6.489, 17.033], [5.421, 5.018, 17.72], [8.472, 6.316, 22.559], [10.223, 5.016, 22.188], [4.975, 2.432, 21.086], [4.975, 6.313, 22.555], [4.804, 3.292, 16.477], [2.696, 6.699, 14.207], [3.469, 8.814, 18.098], [4.184, 7.448, 12.733], [6.721, 10.265, 22.185], [6.726, 5.02, 22.186], [3.478, 4.306, 15.337], [6.649, 1.218, 18.409], [6.721, 8.792, 20.793], [2.032, 10.266, 18.357], [1.472, 2.43, 21.087], [0.231, 3.548, 16.348], [1.472, 9.121, 22.608], [8.471, 1.063, 22.562], [1.73, 4.9, 16.229], [0.108, 10.562, 18.649], [10.221, 10.267, 22.186], [3.224, 3.542, 20.801], [10.223, 3.542, 20.8], [8.47, 9.122, 22.605], [4.976, 3.872, 22.612], [1.291, 2.198, 19.026], [0.342, 6.467, 16.372], [4.776, 7.394, 18.941], [8.498, 7.494, 18.896], [4.969, 1.063, 22.558], [10.223, 8.792, 20.796], [3.223, 8.794, 20.796], [4.664, 0.425, 14.47], [8.472, 7.68, 21.08], [3.469, 5.557, 18.653], [8.839, 4.997, 18.182], [4.972, 7.681, 21.081], [3.224, 5.016, 22.188], [1.683, 7.602, 19.004], [1.474, 6.312, 22.556], [8.676, 9.377, 14.932], [7.136, 6.005, 18.368], [4.993, 2.382, 18.992], [7.115, 7.117, 16.698], [10.134, 3.235, 18.184], [3.397, 9.13, 16.133], [8.474, 3.873, 22.612], [8.341, 2.358, 19.003], [10.22, 6.264, 20.6], [1.11, 4.97, 18.421], [8.473, 2.43, 21.088], [10.216, 8.847, 17.59], [1.472, 3.87, 22.615], [3.215, 1.014, 20.601], [8.934, 1.535, 14.357], [3.223, 6.265, 20.601], [10.218, 1.014, 20.602], [10.47, 6.666, 18.296], [4.972, 9.121, 22.609], [6.72, 1.015, 20.601], [8.358, 8.717, 16.88], [3.484, 1.713, 16.475], [1.47, 1.062, 22.56], [6.724, 6.265, 20.598], [6.726, 3.543, 20.798], [3.221, 10.268, 22.186], [9.455, 3.719, 14.459], [0.648, 10.358, 14.368], [7.631, 10.067, 17.958], [1.307, 9.654, 12.045], [2.479, 1.358, 14.452], [4.665, 10.367, 18.399], [1.292, 8.362, 15.42], [3.172, 3.764, 17.822], [4.862, 6.238, 15.629], [6.636, 1.505, 14.421], [5.987, 3.892, 14.778], [0.516, 6.642, 12.653], [7.382, 7.728, 13.666], [7.948, 7.579, 9.688], [5.563, 5.977, 13.187]]}, "run_times": ["melt and quench of 2 cells with the learned potential PET-MAD, 64 runs (159 atoms): 2,047 to 5,089 s each on 4 vCPUs (AMD EPYC, Intel Xeon).", "r²SCAN relaxation, 128 runs (159 atoms): 94 to 1,174 s each on 16 vCPUs (AMD EPYC, Intel Xeon).", "HSE06 single point, 4 runs (159 atoms): 416 to 817 s each on 16 vCPUs (AMD EPYC, Intel Xeon)."]}